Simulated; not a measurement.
{"formula": "BaNi3S3", "space_group": "P6_3/m", "property": "plasma frequency and Fermi velocity", "method": {"name": "r²SCAN", "program": "The DFT code and BoltzTraP2 26.3.1", "known_error": "In our tests on 28 metals, its plasma frequencies missed the measured ones by 13% in the median and were mostly too high, most of all in the magnets Fe and FeSn, at 1.7 and 2.6 times the measured."}, "notes": ["BoltzTraP2 interpolated the bands from 252 irreducible k-points. The sums over the Fermi surface are at 300 K, without spin–orbit coupling. The plasma frequency is Drude's, unscreened. All electrons are taken to have one mean free path λ, which isn't calculated. Correlations that make electrons heavier are left out.", "These are the figures of the magnetic order that is given, and can change much with that order.", "The remaining notes are on the crystal's structure and ground state.", "r²SCAN can give a metal moments that are too large, or that the real one lacks, and can choose the wrong order."], "caution": "Some of these results are doubtful; see the notes after them.", "values": {"plasma_frequency_eV": 2.55, "rms_fermi_velocity_1e5_m_per_s": 3.63, "resistivity_times_mean_free_path_1e-16_ohm_m2": 29.3, "lowest_plasma_frequency_eV": 0.43, "highest_plasma_frequency_eV": 4.38, "resistivity_times_mean_free_path_along_best_axis_1e-16_ohm_m2": 9.94, "resistivity_times_mean_free_path_along_worst_axis_1e-16_ohm_m2": null}, "structure": {"cell": {"a": 8.392, "c": 4.137}, "sites": [["Ba", "2c", "1/3", "2/3", 0.25], ["Ni", "6h", 0.0339, 0.2066, 0.25], ["S", "6h", 0.3418, 0.282, 0.25]], "relaxed_in": "r²SCAN", "starting_structure": "a calculated one from the Alexandria database"}, "ground_state": {"method": "r²SCAN", "program": "dft", "energy_above_hull_meV_per_atom": 72, "magnetic_order": "antiferromagnetic", "kind_of_order_is_decided_in_this_method": false}, "notes_on_the_results": {"notes": ["The plasma frequency is 0.43 eV in the ab plane and 4.38 along c, with a root mean square of 2.55. On their own k-mesh, these sums have 0.34 states per eV and atom at the Fermi level.", "The resistivity times λ is 1000 × 10⁻¹⁶ Ω m² in the ab plane and 9.94 along c, with a harmonic mean of 29.3. A product of over 999 isn't given as a value, since it is only rough, and the k-mesh's noise can make it far too low.", "Its free electrons move almost only along one direction. Such a metal often opens a gap by a Peierls distortion, which needs a larger cell or less symmetry than the relaxation allows.", "The remaining notes are on the crystal's structure and ground state.", "The magnetic order is undecided, since the lowest states are too close to rank with confidence.", "Against the structure on which the magnetic orders were first compared, the lowest one's relaxation strains the crystal by up to 1.3% and shifts atoms by up to 0.06 Å."]}, "run_times": {"this_property": ["r²SCAN single point with band energies, 5 runs (14 atoms, 432 k-points, spin-polarised): from 29 s (bands at 48 k-points) to 97 s (bands at 320 k-points) on 16 vCPUs (AMD EPYC), summing to 5.0 min.", "BoltzTraP2, band interpolation and Boltzmann transport, 3 runs (14 atoms, 12 bands): from 4 s (48 irreducible k-points) to 5 s (252 irreducible k-points) on 4 vCPUs (AMD EPYC), summing to 13 s.", "Together these used 80 vCPU-minutes."]}}